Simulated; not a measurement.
{"formula": "RbNa2AlF6", "space_group": "P2_1/c", "property": "orbital make-up of the electronic states", "method": {"name": "r²SCAN, with Löwdin's projections of the states", "program": "our DFT code", "known_error": "In our tests on 61 crystals, our DFT code and VASP agreed within 0.05 eV on a centre and 1 point on a share nine times in ten, but another choice of orbitals often changes a share by 10 to 60% of itself, and typically moves a centre by 0.1 eV, or by 0.3 for an early metal's d and 0.7 for a metal's p."}, "notes": ["Our DFT code projects the states on free atoms' orbitals, made orthogonal by Löwdin's method, and our own script averages over energy, so counts and shares are approximate.", "A shell's centre is the mean energy of the middle 80% of its filled states, over all its element's atoms, and its marks are the means around their 10% and 90% points. Its count includes its share of the bonds, so a formally empty shell has one too.", "What a shell has below the lowest energy that is counted, as in the 2s bands of N, O and F, is left out, so its count can be short.", "Energies are from the valence-band top, and states are counted down to −12 eV, or −17 for Rb 4p. A shell may have gaps between its marks, so its centre is a mean and needn't be a level. Weight in a distant band can pull a mark far out, and the centre too.", "The shares of the highest filled and the lowest empty state are means over any states that are degenerate with them. Those within 0.3 eV can differ, since a flatter band nearby can outweigh that state.", "These states are calculated without spin–orbit coupling, which would split Rb 4p.", "The remaining notes are on the crystal's structure and ground state.", "The gap of a halide in r²SCAN is typically 25 to 35% too narrow, by our tests."], "caution": "Some of these results are doubtful; see the notes after them.", "values": {"filled_shells": {"Rb 4p": {"electrons_per_atom": 6.0, "centre_eV": -7.11, "lower_mark_eV": -7.2, "upper_mark_eV": -6.8}, "Al 3p": {"electrons_per_atom": 0.5, "centre_eV": -2.61, "lower_mark_eV": -2.9, "upper_mark_eV": -1.7}, "F 2p": {"electrons_per_atom": 5.8, "centre_eV": -1.3, "lower_mark_eV": -2.9, "upper_mark_eV": -0.2}}, "shares_within_0.3_eV_of_the_valence_band_top_percent": {"F 2p": 99, "the rest": 1}, "shares_within_0.3_eV_of_the_conduction_band_bottom_percent": {"F 2p": 1, "the rest": 98}, "shares_of_the_highest_filled_state_percent": {"F 2p": 99, "the rest": 1}, "shares_of_the_lowest_empty_state_percent": {"the rest": 100}}, "structure": {"cell": {"a": 5.777, "b": 5.788, "c": 10.024, "beta": 124.21}, "sites": [["Rb", "2a", 0, 0, 0], ["Na", "4e", 0.287, 0.0781, 0.7785], ["Al", "2d", 0.5, 0, 0.5], ["F", "4e", 0.1482, 0.0427, 0.3179], ["F", "4e", 0.3621, 0.6191, 0.1099], ["F", "4e", 0.4779, 0.212, 0.0589]], "relaxed_in": "r²SCAN", "starting_structure": "a calculated one from the Alexandria database"}, "ground_state": {"method": "r²SCAN", "program": "our DFT code", "energy_above_hull_meV_per_atom": 70, "magnetic_order": "none"}, "notes_on_the_results": {"notes": ["The highest energy at which Rb 4p holds most of the states is −7.01 eV, and the next band begins 2.90 eV above that.", "The rest of the states lies in shells that aren't named, such as most elements' outer s, or in no orbital, as between the atoms. At the conduction-band bottom it is so large that the named shells are a poor description. Most metals' empty p shells aren't projected on, so their neighbours' counts and shares take in part of that weight."]}, "run_times": {"this_property": ["Our DFT code, r²SCAN single point with density of states (20 atoms, 75 k-points, 700-point k-mesh for the density of states): 61 s on 16 vCPUs (Intel Xeon)."]}}